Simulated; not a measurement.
{"formula": "Rb3Sc3HfSe8", "space_group": "R-3m", "property": "spin–orbit splittings at the band edges", "method": {"name": "r²SCAN with spin–orbit coupling", "program": "dft", "known_error": "In our tests on 11 semiconductors with no atom heavier than tellurium, r²SCAN's split-off energies were typically 5% under the measured ones (in Carrier and Wei, arXiv:cond-mat/0403409), while its gaps are usually too narrow, and its spin splittings have had only one test against measurement (Sakano et al., arXiv:1205.3005)."}, "notes": ["The bands, and so the gap, were made self-consistent with spin–orbit coupling, with no atom moved.", "The crystal has an inversion, which with time reversal keeps every level twofold, so no band's spins are split.", "The remaining notes are on the crystal's structure and ground state.", "The gap in r²SCAN+rVV10 is typically 20 to 30% too narrow, by our tests.", "With spin–orbit coupling a gap in r²SCAN+rVV10 is usually too narrow, so it needn't be nearer the real one than the gap without."], "caution": "Some of these results are doubtful; see the notes after them.", "values": {"r²SCAN_gap_without_the_coupling_eV": 1.47, "r²SCAN_gap_with_the_coupling_eV": 1.31, "valence_top_at": "Γ", "conduction_bottom_at": "Γ", "valence_spin_splitting_meV": 0, "valence_spin_splitting_coefficient_α_eV_Å": 0, "conduction_spin_splitting_meV": 0, "conduction_spin_splitting_coefficient_α_eV_Å": 0}, "structure": {"cell": {"a": 7.829, "c": 24.024}, "sites": [["Rb", "9d", 0.5, 0, 0.5], ["Sc", "9e", 0.5, 0, 0], ["Hf", "3a", 0, 0, 0], ["Se", "6c", 0, 0, 0.2711], ["Se", "18h", 0.1652, 0.8348, 0.0623]], "relaxed_in": "r²SCAN+rVV10", "starting_structure": "a calculated one from the Alexandria database"}, "ground_state": {"method": "r²SCAN+rVV10", "program": "dft", "energy_above_hull_meV_per_atom": 2, "magnetic_order": "none"}, "notes_on_the_results": {"notes": ["Without the coupling, the valence edge at Γ has three levels within 658 meV. With it, the second pair of levels there lies 237 meV lower than the first, and the third 877 meV lower. The closest fit to one threefold level has a split-off energy of 439 meV. That doesn't count as a value, since levels so far apart may be unrelated, and fit by chance.", "Without the coupling, the conduction edge at Γ has three levels within 166 meV. With it, the second pair of levels there lies 171 meV higher than the first, and the third 187 meV higher. The closest fit to one threefold level has a split-off energy of 32 meV. That doesn't count as a value, since the fit misses one of the levels by 6.8 meV."]}, "run_times": {"this_property": ["r²SCAN single point, 2 runs (15 atoms): 12 s (25 k-points) and 27 s (108 k-points) on 4 vCPUs (Intel Xeon).", "r²SCAN single point with band energies (15 atoms, 25 k-points, bands at 38 k-points): 8 s on 16 vCPUs (AMD EPYC).", "r²SCAN single point with band energies (15 atoms, 25 k-points, bands at 3 k-points): 12 s on 4 vCPUs (Intel Xeon).", "r²SCAN+SOC single point with band energies (15 atoms, 25 k-points, with a search for the band edges over many further k-points): 24 s on 16 vCPUs (Intel Xeon).", "Together these used 12 vCPU-minutes."]}}